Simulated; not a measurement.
{"formula": "CrPd4Ag", "space_group": "Pmmm", "property": "plasma frequency and Fermi velocity", "method": {"name": "r²SCAN", "program": "The DFT code and BoltzTraP2 26.3.1", "known_error": "In our tests on 28 metals, its plasma frequencies missed the measured ones by 13% in the median and were mostly too high, most of all in the magnets Fe and FeSn, at 1.7 and 2.6 times the measured."}, "notes": ["The sums over the Fermi surface are at 300 K, without spin–orbit coupling. The plasma frequency is Drude's, unscreened. All electrons are taken to have one mean free path λ, which isn't calculated. Correlations that make electrons heavier are left out.", "These are the figures of the magnetic order that is given, and can change much with that order.", "The remaining notes are on the crystal's structure and ground state.", "r²SCAN puts the magnetic metals Cr, Fe and Co too low in energy beside many of their compounds, so one that has been made can seem unstable, most of all where that element is among its competing phases.", "r²SCAN can give a metal moments that are too large, or that the real one lacks, and can choose the wrong order."], "caution": "Some of these results are doubtful; see the notes after them.", "values": {"plasma_frequency_eV": 3.65, "rms_fermi_velocity_1e5_m_per_s": 2.74, "resistivity_times_mean_free_path_1e-16_ohm_m2": 12.9, "lowest_plasma_frequency_eV": 3.02, "highest_plasma_frequency_eV": 4.05, "resistivity_times_mean_free_path_along_best_axis_1e-16_ohm_m2": 11.0, "resistivity_times_mean_free_path_along_worst_axis_1e-16_ohm_m2": 16.1}, "structure": {"cell": {"a": 2.796, "b": 3.887, "c": 8.372}, "sites": [["Cr", "1a", 0, 0, 0], ["Pd", "2q", 0, 0, 0.3251], ["Pd", "2t", 0.5, 0.5, 0.1602], ["Ag", "1h", 0.5, 0.5, 0.5]], "relaxed_in": "r²SCAN", "starting_structure": "a calculated one from the Alexandria database"}, "ground_state": {"method": "r²SCAN", "program": "dft", "energy_above_hull_meV_per_atom": 32, "magnetic_order": "antiferromagnetic"}, "notes_on_the_results": {"notes": ["The plasma frequency is 4.05 eV along c, 3.82 along a and 3.02 along b, with a root mean square of 3.65. On their own k-mesh, these sums have 1.03 states per eV and atom at the Fermi level.", "The resistivity times λ is 11.0 × 10⁻¹⁶ Ω m² along c, 12.6 along a and 16.1 along b, with a harmonic mean of 12.9.", "A check of the slopes at some points suggests that the interpolation makes the plasma frequency about 5% too low."]}, "run_times": {"this_property": ["r²SCAN single point with band energies, 49 runs (12 atoms, 486 k-points, spin-polarised): from 27 s (bands at 376 k-points) to 65 s (bands at 320 k-points) on 16 vCPUs, summing to 35 min.", "BoltzTraP2, band interpolation and Boltzmann transport, 4 runs (12 atoms): from 9 s (20 bands, 78 irreducible k-points) to 22 s (22 bands, 1,296 irreducible k-points) on 4 vCPUs (AMD EPYC), summing to 59 s.", "BoltzTraP2, band interpolation and Boltzmann transport, 2 runs (12 atoms, 22 bands): 56 s (3,468 irreducible k-points) and 6.5 min (9,792 irreducible k-points) on 32 vCPUs.", "Together these used 13 vCPU-hours."]}}